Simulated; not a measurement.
{"formula": "La2AgGa7", "space_group": "P4mm", "property": "Bader charges", "method": {"name": "r²SCAN, with Bader's analysis of the density", "program": "our DFT code", "known_error": "In our tests on over 100 crystals, our DFT code's and VASP's mean charges of an element differed by 0.01 e in the median, and by about 0.3 e at most, in perchlorates, where our DFT code's match a calculation with all the electrons."}, "notes": ["Sites are numbered by element in the order of the structure's list, and are given only where an element's atoms differ by 0.05 e or more.", "A Bader charge is not an oxidation state: in a salt it's usually smaller, and in an alloy it also counts how the atoms share the space.", "Our own script averages the atoms' charges, and gives any maximum of the density on a bond between two like atoms of a non-metal or metalloid to those atoms.", "Electrons between the atoms, as in an electride, count as an atom's unless the density has a maximum there."], "structure": {"cell": {"a": 4.415, "c": 10.538}, "sites": [["La", "1a", 0, 0, 0], ["La", "1b", 0.5, 0.5, 0.4969], ["Ag", "1a", 0, 0, 0.6242], ["Ga", "1a", 0, 0, 0.3847], ["Ga", "1b", 0.5, 0.5, 0.1209], ["Ga", "1b", 0.5, 0.5, 0.8864], ["Ga", "2c", 0.5, 0, 0.2504], ["Ga", "2c", 0.5, 0, 0.7536]], "relaxed_in": "r²SCAN", "starting_structure": "a guess, made by putting other elements into another crystal's structure, and relaxing or resizing it with learned potentials"}, "values": {"mean_charges_e": {"La": 1.5, "Ag": -0.78, "Ga": -0.32}, "charges_of_unlike_sites_e": {"La1": 1.47, "La2": 1.53, "Ga1": -0.36, "Ga2": -0.44, "Ga3": -0.47, "Ga4": -0.31, "Ga5": -0.16}, "mean_basin_volumes_Å3": {"La": 23.4, "Ag": 22.2, "Ga": 19.5}}, "ground_state": {"method": "r²SCAN", "program": "our DFT code", "energy_above_hull_meV_per_atom": 6, "magnetic_order": "none"}, "notes_on_the_results": {"notes": ["The remaining notes are on the crystal's structure and ground state.", "The crystal lies 6 meV per atom above another structure of this formula, one from OQMD in space group P-4m2."]}, "run_times": {"this_property": ["Our DFT code, r²SCAN single point with Bader charges (10 atoms, 432 k-points): 43 s on 4 vCPUs (AMD EPYC)."]}}